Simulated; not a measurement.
{"formula": "Li2InAlF6", "space_group": "Imm2", "property": "refractive index and optical absorption", "method": {"name": "r²SCAN by independent particles, moved to HSE06's gap, without excitons, local fields, phonons or spin–orbit coupling", "program": "dft", "known_error": "In our tests on 54 crystals with direct gaps over 1.2 eV, it missed the refractive index measured below the gap by 3% on average, while Abbe numbers were about a quarter too high, and absorption near the edge was often only half the measured."}, "notes": ["The onsets rest on HSE06's gap, which is too narrow in such halides, and leave out excitons, which lower a real edge and so take back part of that error. In our tests on five, that gap lay from 1.5 eV under the measured edge of absorption to 0.3 above it.", "Coordinates of k are in the reciprocal axes of the conventional cell.", "The remaining notes are on the crystal's structure and ground state.", "The gap of a halide in r²SCAN is typically 25 to 35% too narrow, by our tests."], "values": {"refractive_index_at_long_wavelengths": 1.58, "electronic_permittivity": 2.51, "refractive_index_at_589_nm": 1.62, "refractive_index_at_589_nm_by_polarisation": {"along a": 1.62, "along b": 1.61, "along c": 1.62}, "birefringence_at_long_wavelengths": 0.008, "birefringence_at_589_nm": 0.015, "abbe_number": 27, "onset_of_direct_absorption_at_1_per_μm_eV": 5.36, "onset_above_band_gap_eV": 0.3, "onset_of_direct_absorption_at_10_per_μm_eV": 5.4, "direct_absorption_at_589_nm_per_μm": 0, "efficiency_of_an_ideal_solar_cell_0.5_μm_thick_by_direct_absorption_percent": 0.0}, "structure": {"cell": {"a": 5.709, "b": 7.232, "c": 6.218}, "sites": [["Li", "4d", 0, 0.3041, 0], ["In", "2a", 0, 0, 0.407], ["Al", "2b", 0, 0.5, 0.5], ["F", "2b", 0, 0.5, 0.2091], ["F", "2b", 0, 0.5, 0.7957], ["F", "8e", 0.2243, 0.3228, 0.506]], "relaxed_in": "r²SCAN", "starting_structure": "a calculated one from the Alexandria database"}, "ground_state": {"method": "r²SCAN", "program": "dft", "energy_above_hull_meV_per_atom": 57, "magnetic_order": "none"}, "notes_on_the_results": {"notes": ["Every transition is moved up by 0.78 eV, which makes the least direct gap 5.36 eV, as in HSE06. The band gap in HSE06 is 5.06 eV, and without phonons nothing is absorbed between the two.", "The transition across r²SCAN's least direct gap, at the zone-boundary point k = (0, 0.5, 0.5), is allowed: its Kane energy 2|p|²/m is 2.51 eV, as a mean over polarisations (0.00 along a, 2.7 along b and 4.9 along c).", "Some polarisation reaches 1 per μm at 5.36 eV, and at 5.53 eV all of them do, a spread of 0.17 eV. By axis, it is first reached at 5.53 eV along a, 5.36 eV along b and 5.36 eV along c.", "Up to 12 eV, the mean ε₂, smoothed by 0.1 eV, has peaks of 4.9 at 5.8 eV, 3.1 at 7.2 eV and 1.3 at 9.1 eV."]}, "run_times": {"this_property": ["HSE06 single point with band energies (10 atoms, 45 k-points, bands at 5 k-points): 7 s on 16 vCPUs (AMD EPYC).", "r²SCAN single point with independent-particle optics (10 atoms, 5×5×5 k-mesh, 61 bands, k·p interpolation between the k-points): 53 s on 4 vCPUs (Intel Xeon).", "r²SCAN single point with independent-particle optics (10 atoms, 5×5×5 k-mesh, 1 k-point for the optics, 19 empty bands): 6 s on 4 vCPUs (AMD EPYC).", "Together these used 5.8 vCPU-minutes."]}}